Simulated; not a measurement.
{"formula": "LaFe4Sb12", "space_group": "Im-3", "property": "a calculation that gave no result", "of": "the elastic constants, and the bulk, shear and Young's moduli, in a hybrid", "method": {"name": "small strains in a hybrid, starting from the crystal as relaxed in HSEsol", "program": "dft", "in_general": "The crystal is strained slightly along each independent direction, in the hybrid that relaxed it and its own magnetic order. Each cell's atoms are relaxed on a coarse k-mesh, and r²SCAN's change of stress on a fine one corrects for that, except in a magnetic or correlated insulator, or where a strain nearly closes r²SCAN's gap. The moduli are Hill's means at 0 K. The DFT code relaxes the crystal and each strained cell's atoms, and gives the stresses. Our own scripts combine them and fit the constants."}, "notes": ["Its times may leave out other runs that it had begun."], "structure": {"cell": {"a": 9.12}, "sites": [["La", "2a", 0, 0, 0], ["Fe", "8c", 0.25, 0.25, 0.25], ["Sb", "24g", 0, 0.1595, 0.3377]], "relaxed_in": "HSEsol", "starting_structure": "a calculated one from the Materials Project"}, "notes_on_the_results": {"notes": ["The electrons did not reach self-consistency."]}, "run_times": {"this_calculation": ["r²SCAN relaxation in a fixed cell for the elastic constants (34 atoms, 6×6×6 k-mesh, spin-polarised, 5 steps): 4.4 min on 16 vCPUs (AMD EPYC).", "r²SCAN relaxation in a fixed cell for the elastic constants, with its SCF unconverged, 4 runs (34 atoms, 6×6×6 k-mesh, spin-polarised, 1 step): 11 to 64 min each on 32 vCPUs, summing to 2.3 h.", "Together these used 74 vCPU-hours."]}}